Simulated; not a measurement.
{"material": "amorphous SiO₂/largely crystalline HfO₂ with an oxide layer of 75% V and 25% Ge", "family": "dipole layers between amorphous silica and largely crystalline hafnia", "design": {"dopant": "Ge", "codopant": "V", "share": 75}, "added_cations_1e14_per_cm2": {"Ge": 1.81, "V": 5.44}, "method": "Learned potentials made this structure. NEP89 quenched the two films, and PET-MAD relaxed them, and then, with every mass set to 25 u, melted the middle of the stack at 5000 K, held it at 3200 K for 4.5 ps, cooled it to 1400 K in 9 ps and then to 100 K, and relaxed it. r²SCAN in our DFT code at 500 eV (PAW, Γ point, dipole correction) then relaxed it for up to 12 steps, towards 0.12 eV/Å. Atoms tagged 0 stayed where the potentials put them, and those tagged 2 moved as one body. The undoped stacks' and crystalline oxides' values were calculated beforehand in our DFT code, with the same PAW files. A threshold shift is the vacuum step of a blank, which is the same stack with a layer of HfO₂, less this stack's.", "check_against_measurements": {"summary": "This method missed its check against measured shifts twice. At first, against the stack with no layer, only three of La, Al, Y, Mg and Sc had the right sign, where four were asked. The blank was brought in after that, and Ti, Ta, Sr and three lanthanides were tried, the last with Y standing in for them in the melt. Differences between layers were then 0.32 V off (root mean square), where 0.25 was allowed and predicting no change gives 0.44. Against the blank, ten of the 11 shifts were too negative, and two of the three measured as positive weren't reproduced. The most negative shift was about twice the largest reported for it, and for the four new elements with negative measured shifts, differences were no better than predicting none. So the check supports a large change's direction, and not its size. Most measured doses are unknown, and two values are inferred from abstracts. The other elements, and the gap, thickness and energy, are unchecked.", "properties": {"threshold shift": {"bar": "missed, with differences between layers 0.32 V off, where 0.25 was allowed and predicting no change gives 0.44, and two of three measured positive shifts not reproduced", "least_change_taken_as_resolved": "0.75 V"}}}, "limits": "There is no silicon channel, gate metal or fixed charge, and the layer was put at the interface by hand. The potentials have no explicit long-range electrostatics. PET-MAD's energies favour large dipoles more than r²SCAN's do, so it probably exaggerates differences between layers. The slab's free faces can set its gap. The melt's height is fixed by an assumed volume for each oxide, which the added thickness mostly repeats.", "zero_of_the_shifts": "The blank only adds HfO₂ to HfO₂, which should shift nothing, yet its vacuum step lies 0.26 ± 0.05 V from that of the stack with no layer, for an unknown cause. So the zero of these shifts is unsure by about that much, and those from the blank were mostly more negative than the measured ones.", "cells": 126, "threshold_shift_V": {"mean": -0.283, "standard_error": 0.065}, "added_thickness_angstrom": {"mean": 3.466, "standard_error": 0.026}, "slab_gap_r2SCAN_plus_HSE06_opening_eV": {"mean": 3.052, "standard_error": 0.039}, "energy_per_cation_from_crystalline_oxide_eV": {"mean": -0.073, "standard_error": 0.031}, "single_cells_shifts_V": [0.92, -0.69, -0.22, -0.55, -0.66, -0.39, -0.58, -0.6, -0.44, 0.41, -0.64, -1.26, 0.44, -0.66, -0.11, 0.44, -0.67, 0.18, 1.09, -0.61, -0.02, -0.02, -0.64, -0.22, 1.33, 0.12, -0.78, 0.24, 0.4, -0.22, -1.6, -0.82, -0.04, 0.82, -1.05, -0.71, 0.09, -1.19, 0.25, 0.05, -1.05, -0.42, 1.51, -0.17, 1.06, 0.51, 0.56, 0.32, -0.25, -0.49, -0.64, 0.51, 0.93, -0.91, 0.37, -0.8, 0.15, -0.71, -0.59, -0.57, -1.07, -3.35, -1.14, -0.15, -0.25, -0.07, -0.9, -0.64, -0.95, -0.14, 1.03, -0.92, 0.71, -1.41, 0.33, -0.74, -0.71, -0.18, 0.06, 0.75, -0.54, -1.03, 0.86, -1.21, 1.64, 0.37, -0.43, -0.82, 0.18, 0.05, -0.04, -0.48, -0.89, -0.66, -0.73, 0.71, -0.24, -0.12, -1.75, -0.31, -0.64, -2.4, -0.52, -0.62, -1.11, 0.23, -0.49, -0.21, -0.75, -0.06, -0.13, -0.74, -0.16, 0.18, -0.45, -0.37, 0.36, -0.34, -0.43, 0.3, 0.82, -0.56, -0.41, -1.04, -0.49, -1.13], "report": "Means over 126 cells, each ± its standard error. Learned potentials melted, quenched and relaxed them, and r²SCAN relaxed their middles further.\nLeft out: 2 because the gap was under 0.2 eV.\nThreshold shift from the blank: −0.28 ± 0.07 V. Single cells scatter by 0.73 V, with quartiles of −0.70, −0.38 and +0.18 V.\nThat is a dipole of −0.10 ± 0.02 D for each added cation, counted positive where the hafnia's side is positive.\nFrom the stack with no layer, the shift would be −0.01 ± 0.08 V. The check against measurements didn't settle which zero is better.\nFormal ionic charges on the same atoms, with no electronic screening, would give −1.18 ± 0.33 V from the blank.\nIn 4 of the cells, HSE06 at fixed atoms moves the shift by −0.02 ± 0.02 V. That isn't included.\nNo measured shift was compared for Ge.\nNo measured shift was compared for V.\nGe: effective coordination number 4.1, with Ge–O bonds of 1.77 Å. Of its oxygens, 29% also bind Si and 45% Hf. Its depths have a standard deviation of 2.5 Å.\nV: effective coordination number 3.8, with V–O bonds of 1.72 Å. Of its oxygens, 18% also bind Si and 56% Hf. Its depths have a standard deviation of 1.9 Å.\nAgainst the stack with no layer, Si–O–Si bridges change by +0.1 ± 0.2 a cell, and oxygens on just one Si by −0.1 ± 0.4. Against the blank, whose HfO₂ itself opens about two bridges, they change by +2.1 ± 0.2 and −4.2 ± 0.4.\nThickness added to the stack with no layer: +3.47 ± 0.03 Å. The melt was held 3.18 Å taller, by an assumed 43.8 Å³ for each added cation with its oxygen, so this thickness mostly repeats an input.\nGap of the whole slab: 3.05 ± 0.04 eV, against 5.09 in the blank. It is r²SCAN's mean of 1.90 eV, plus the 1.16 eV that HSE06 adds in 4 of the cells.\nIn r²SCAN the highest filled state lies 95% on O, with 45% in the two unmelted outer layers. In r²SCAN the lowest empty state lies 72% on V, 25% on O, with 0% in the two unmelted outer layers. A state's shares are as our DFT code divides it among the atoms, and another division would give other shares.\nEnergy to take in a cation from GeO₂ (space group 136, relaxed in r²SCAN in VASP) and V₂O₅ (space group 59, relaxed in r²SCAN in VASP): −0.07 ± 0.03 eV. It includes what the fast quench leaves in the glass.\nr²SCAN's root mean square force on the melted atoms was 0.18 eV/Å before it relaxed them. The largest force left in a cell has a median of 0.09 eV/Å, and is at most 1.71.", "run_times": ["melt and quench of 2 cells with the learned potential PET-MAD, 64 runs (171 atoms): 2,425 to 5,981 s each on 4 vCPUs (AMD EPYC, Intel Xeon).", "r²SCAN relaxation in our DFT code, 128 runs (171 atoms): 120 to 1,253 s each on 16 vCPUs (AMD EPYC, Intel Xeon).", "HSE06 single point in our DFT code, 4 runs (171 atoms): 640 to 1,909 s each on 16 vCPUs (AMD EPYC, Intel Xeon)."]}